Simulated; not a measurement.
{"material": "Hf0.5Zr0.5O2 with Ti on 12.5% of the cation sites, as a (001) film at -2% biaxial strain", "series": ["Hf0.5Zr0.5O2 with n Ti on cation sites, in a cell of 32 formula units, as a (001) film at -2% strain: the number n changes", "Hf0.5Zr0.5O2 with 4 X on cation sites, in a cell of 32 formula units, as a (001) film at -2% strain: the element X changes", "Hf0.5Zr0.5O2 with 4 Ti on cation sites, in a cell of 32 formula units, as a (001) film: the strain changes", "Fluorite oxides with 4 Ti on cation sites, in a cell of 32 formula units, as a (001) film at -2% strain: the host changes"], "method": "Plane-wave PAW DFT in our DFT code, with static nuclei, in a neutral periodic cell of 32 formula units, Hf14Zr14Ti4O64. Structures were searched with the learned potential PET-MAD, which also proposed the steps, and relaxed on r²SCAN+rVV10's forces at the k-point (¼, ¼, ¼). Values in r²SCAN, PBEsol and LDA are each relaxed again in that functional, on its own lattice, and HSE06's are single points on the r²SCAN+rVV10 structures. Energies, gaps and charges are taken on four k-points that include Γ, after a search for lower electronic states, which also tries spin in the main method, and in the others if the gap is narrow. A gap is between the last filled and the first empty level there, a defect's included. The smooth cutoff is centred at 570 eV, or 510 eV in HSE06. The film is a bulk cell with no surfaces, whose plane is held at this strain from the same composition's stress-free polar phase (positive is tensile). It can stretch and shear out of that plane. The polar phase's long axis is a, its polar and spacer layers alternate along b, and its polar axis is c. Space groups are those of the pure oxides. The starting state was tested for a plateau by relaxing its atoms further, towards 0.001 eV/Å, and then its cell if they moved, and any fall of over 0.5 meV per formula unit was kept. The reversed states and any minimum on a route weren't tested so. The cations are in one fixed quasi-random arrangement. Coordinations are Hoppe's effective ones, with their weighted bond lengths. The dopants' and vacancies' sites aren't searched again in the reversed state, so it can differ in energy. Uniform reversal is a climbing elastic band on which the rows of anions along c are held in step, as is the ions' net shift along a and b. The atoms are otherwise free. A barrier is its top over the starting state. That top wasn't tested for a second unstable direction, so a lower way may lie beside it. The polarisation is half the charge that a reversal moves along c, by Berry phases. Those phases, and the images' and the reversed state's energies, are at (¼, ¼, ¼). The steepest slope is the field along c at which the band's own path would run downhill throughout. Nothing is relaxed in a field, so it only estimates the intrinsic coercive field. Real films switch by nuclei and moving walls, at lower fields. The free path holds no atoms, and its barrier depends on the cell's size. It was searched with PET-MAD, on which its way between the saddles rests. The other methods have only the saddle that is highest in the main one.", "known_errors": ["The checks against measurements give mean differences, for r²SCAN+rVV10 unless another method is named. Our marks were set beforehand. A value's is in brackets, and changes between compositions or stresses have to be within 50% of their size, with 80% going the right way.", "The polarisation by the tetragonal route, against spontaneous ones inferred from Y-doped HfO2 films: 12% off on 3 values (mark 20%). This met our marks.", "That polarisation, against √3 times the remanent one of (111) HfO2 films with Ce, Y or Zr: 2.1 times as large on 5 values (mark 20%); the changes are 46% off; 2 of 2 go the right way. This missed our marks. A remanent value counts only the part of a film that is polar and switches.", "The steepest slope of a uniform reversal's energy against its polarisation, on the route where it's least, against the coercive fields along c of (111) HfO2 films with Ce, Y or Zr: 7.7 times as large on 5 values (mark 50%). This missed our marks. Films switch by nuclei and moving walls.", "Barriers have no measured values. Other dopants weren't checked, nor the effects of vacancies or strain.", "VASP's r²SCAN+rVV10 differs by 4% on 22 barriers (of 74 meV per formula unit on average).", "In undoped crystals, on 24 barriers (of 106 meV per formula unit on average), the differences from the RPA are 5% for r²SCAN+rVV10, 7% for r²SCAN, 5% for PBEsol, 9% for LDA and 12% for HSE06.", "The free path is searched twice, the second time harder, and the lower sound one is kept. ", "Our DFT code warns that the Berry phases' mesh is coarse, but 2×2×4 k-points changed 15 polarisations by 0.3% at most.", "Another quasi-random arrangement of the dopants changed 48 uniform barriers by 11% on average, and 37 meV per formula unit at most."], "doubts": ["Some of these results are doubtful; see the notes after them."], "starting_state": {"r²SCAN+rVV10": {"a_b_c_A": [5.131, 4.896, 5.096], "angles_deg": [90.2, 89.9, 90.0], "volume_per_cation_site_A3": 32.01, "by_element": {"Ti": {"coordination": 6.3, "bond_A": 2.017, "bader_charge_e": 2.36}, "Hf": {"coordination": 6.8, "bond_A": 2.113, "bader_charge_e": 2.72}, "Zr": {"coordination": 6.8, "bond_A": 2.125, "bader_charge_e": 2.69}, "O": {"coordination": 3.4, "bond_A": 2.101, "bader_charge_e": -1.33}}, "mean_anion_shifts_from_fluorite_A": {"tetragonal_along_a": 0.346, "polar_along_c": 0.305, "antipolar_along_c": 0.306}, "mean_stress_in_the_plane_GPa": -9.4}, "gap_eV": {"r²SCAN+rVV10": 3.39, "HSE06": 4.67}}, "uniform_reversal": {"by the tetragonal structure": {"motion": "The threefold oxygens go back through their fluorite sites, and the same layers end polar.", "barrier_meV_per_formula_unit": {"r²SCAN+rVV10": 74.6, "r²SCAN": 72.0, "PBEsol": 69.3, "LDA": 66.5, "HSE06": 67.8}, "polarisation_uC_per_cm2": {"r²SCAN+rVV10": 62.7, "r²SCAN": 60.1, "PBEsol": 63.2, "LDA": 65.0}, "steepest_slope_as_a_field_there_and_back_MV_per_cm": {"r²SCAN+rVV10": [16.3, 15.8], "r²SCAN": [15.4, 15.2], "PBEsol": [16.1, 15.5], "LDA": [16.0, 15.4]}, "reversed_state's_energy_meV_per_formula_unit": {"r²SCAN+rVV10": 2.8, "r²SCAN": 3.1, "PBEsol": 2.3, "LDA": 2.4}, "r²SCAN+rVV10": {"band": "It began as a straight one by the undistorted tetragonal structure, since a band by way of the relaxed tetragonal minimum was higher.", "anions'_mean_travel_against_the_cations_A": 0.613, "effective_charge_of_an_anion_over_that_travel_e": -2.04, "images": {"charge_switched_uC_per_cm2": [0.0, 7.9, 15.5, 24.4, 37.0, 47.8, 67.7, 86.7, 93.4, 101.7, 109.8, 117.5, 125.4], "energy_meV_per_formula_unit": [0.0, 9.6, 32.3, 58.6, 72.6, 68.6, 67.2, 74.7, 72.0, 58.0, 34.2, 12.1, 2.8], "largest_force_left_eV_per_A": 0.03}}, "top": {"r²SCAN+rVV10": {"a_b_c_A": [5.131, 4.896, 5.099], "angles_deg": [90.1, 90.0, 90.0], "volume_per_cation_site_A3": 32.03, "by_element": {"Ti": {"coordination": 5.3, "bond_A": 1.969, "bader_charge_e": 2.35}, "Hf": {"coordination": 6.5, "bond_A": 2.11, "bader_charge_e": 2.73}, "Zr": {"coordination": 6.5, "bond_A": 2.12, "bader_charge_e": 2.69}, "O": {"coordination": 3.2, "bond_A": 2.093, "bader_charge_e": -1.33}}, "mean_anion_shifts_from_fluorite_A": {"tetragonal_along_a": 0.291, "polar_along_c": -0.109, "antipolar_along_c": -0.074}, "mean_stress_in_the_plane_GPa": -11.0}, "gap_eV": {"r²SCAN+rVV10": 3.41, "HSE06": 4.68}}}, "with the layers changing roles": {"motion": "The spacer layers turn polar as the polar ones turn into spacers. Halfway is the Pbcn structure, or the tetragonal one where the antipolar shift vanishes.", "barrier_meV_per_formula_unit": {"r²SCAN+rVV10": 71.2, "r²SCAN": 67.4, "PBEsol": 66.5, "LDA": 64.6, "HSE06": 64.3}, "polarisation_uC_per_cm2": {"r²SCAN+rVV10": 62.7, "r²SCAN": 59.9, "PBEsol": 63.1, "LDA": 65.0}, "steepest_slope_as_a_field_there_and_back_MV_per_cm": {"r²SCAN+rVV10": [15.9, 15.3], "r²SCAN": [14.7, 13.8], "PBEsol": [15.9, 15.2], "LDA": [15.8, 15.3]}, "reversed_state's_energy_meV_per_formula_unit": {"r²SCAN+rVV10": 0.5, "r²SCAN": 0.2, "PBEsol": 0.3, "LDA": 0.8}, "antipolar_shift_near_halfway_A": {"r²SCAN+rVV10": 0.02, "r²SCAN": 0.02, "PBEsol": 0.01, "LDA": 0.01}, "r²SCAN+rVV10": {"anions'_mean_travel_against_the_cations_A": 0.613, "effective_charge_of_an_anion_over_that_travel_e": -2.04, "images": {"charge_switched_uC_per_cm2": [0.0, 9.2, 17.4, 26.3, 37.8, 47.8, 63.8, 76.6, 86.5, 98.2, 107.7, 116.2, 125.3], "energy_meV_per_formula_unit": [0.0, 12.1, 36.8, 60.8, 71.1, 67.7, 64.1, 67.8, 71.1, 61.2, 36.5, 11.8, 0.5], "largest_force_left_eV_per_A": 0.04}}, "top": {"r²SCAN+rVV10": {"a_b_c_A": [5.131, 4.896, 5.1], "angles_deg": [90.3, 89.9, 90.0], "volume_per_cation_site_A3": 32.03, "by_element": {"Ti": {"coordination": 5.5, "bond_A": 1.973, "bader_charge_e": 2.36}, "Hf": {"coordination": 6.4, "bond_A": 2.107, "bader_charge_e": 2.73}, "Zr": {"coordination": 6.5, "bond_A": 2.123, "bader_charge_e": 2.69}, "O": {"coordination": 3.2, "bond_A": 2.093, "bader_charge_e": -1.33}}, "mean_anion_shifts_from_fluorite_A": {"tetragonal_along_a": 0.292, "polar_along_c": 0.11, "antipolar_along_c": 0.082}, "mean_stress_in_the_plane_GPa": -11.0}, "gap_eV": {"r²SCAN+rVV10": 3.41, "HSE06": 4.69}}}, "across the cation planes": {"motion": "The threefold oxygens go on through a plane of cations, by the Pbcm structure. That moves charge the opposite way to the other two routes.", "barrier_meV_per_formula_unit": {"r²SCAN+rVV10": 102.8, "r²SCAN": 112.1, "PBEsol": 103.5, "LDA": 103.5, "HSE06": 122.2}, "polarisation_uC_per_cm2": {"r²SCAN+rVV10": 65.3, "r²SCAN": 67.0, "PBEsol": 65.1, "LDA": 65.6}, "steepest_slope_as_a_field_there_and_back_MV_per_cm": {"r²SCAN+rVV10": [12.9, 12.8], "r²SCAN": [13.2, 13.3], "PBEsol": [13.7, 13.7], "LDA": [15.0, 14.9]}, "reversed_state's_energy_meV_per_formula_unit": {"r²SCAN+rVV10": 0.5, "r²SCAN": 0.6, "PBEsol": 0.3, "LDA": 0.2}, "r²SCAN+rVV10": {"anions'_mean_travel_against_the_cations_A": 0.664, "effective_charge_of_an_anion_over_that_travel_e": -1.96, "images": {"charge_switched_uC_per_cm2": [0.0, 9.3, 20.2, 32.7, 47.3, 63.3, 81.8, 97.4, 110.1, 121.2, 130.5], "energy_meV_per_formula_unit": [0.0, 9.5, 35.5, 66.2, 92.9, 102.8, 92.4, 66.9, 36.7, 10.1, 0.5], "largest_force_left_eV_per_A": 0.06}}, "top": {"r²SCAN+rVV10": {"a_b_c_A": [5.131, 4.896, 5.06], "angles_deg": [90.2, 90.1, 90.0], "volume_per_cation_site_A3": 31.78, "by_element": {"Ti": {"coordination": 5.5, "bond_A": 1.961, "bader_charge_e": 2.33}, "Hf": {"coordination": 6.3, "bond_A": 2.109, "bader_charge_e": 2.71}, "Zr": {"coordination": 6.2, "bond_A": 2.113, "bader_charge_e": 2.67}, "O": {"coordination": 3.0, "bond_A": 2.075, "bader_charge_e": -1.32}}, "mean_anion_shifts_from_fluorite_A": {"tetragonal_along_a": 0.366, "polar_along_c": 0.622, "antipolar_along_c": 0.623}, "mean_stress_in_the_plane_GPa": -6.3}, "gap_eV": {"r²SCAN+rVV10": 3.44, "HSE06": 4.68}}}}, "easiest_uniform_route": {"r²SCAN+rVV10": "with the layers changing roles", "r²SCAN": "with the layers changing roles", "PBEsol": "with the layers changing roles", "LDA": "with the layers changing roles or by the tetragonal structure (within 2 meV)", "HSE06": "with the layers changing roles"}, "lowest_free_path_found": {"search": "PET-MAD relaxed 14 paths, towards 3 reversed states. The one that was kept, by its r²SCAN+rVV10 top, began as the route across the cation planes, taken by single rows of oxygen. It has 6 high summits in PET-MAD, of which r²SCAN+rVV10 refined 1.", "barrier_meV_per_formula_unit": {"r²SCAN+rVV10": 22.7, "r²SCAN": 23.4, "PBEsol": 20.1, "LDA": 22.9, "HSE06": 25.0}, "PET-MAD": {"deepest_well_on_the_way_under_both_polar_states_meV_per_formula_unit": 56}, "r²SCAN+rVV10": {"barrier_eV_per_cell": 0.73, "barrier_over_the_lowest_uniform_one": 0.32, "rows_of_oxygen_at_the_top": {"under a fifth of the way": 0, "on their way": 4, "over four fifths of the way": 4}}, "top": {"r²SCAN+rVV10": {"a_b_c_A": [5.131, 4.896, 5.117], "angles_deg": [92.0, 90.0, 90.0], "volume_per_cation_site_A3": 32.12, "by_element": {"Ti": {"coordination": 6.2, "bond_A": 2.013, "bader_charge_e": 2.35}, "Hf": {"coordination": 6.7, "bond_A": 2.11, "bader_charge_e": 2.72}, "Zr": {"coordination": 6.7, "bond_A": 2.123, "bader_charge_e": 2.68}, "O": {"coordination": 3.3, "bond_A": 2.097, "bader_charge_e": -1.33}}, "mean_anion_shifts_from_fluorite_A": {"tetragonal_along_a": 0.307, "polar_along_c": 0.851, "antipolar_along_c": 0.85}, "mean_stress_in_the_plane_GPa": -8.3}, "gap_eV": {"r²SCAN+rVV10": 3.39, "HSE06": 4.66}}}, "changes": {"from": "Hf0.5Zr0.5O2 with Ti on 12.5% of the cation sites, as a (001) film at 0% biaxial strain", "the barrier to uniform reversal by the tetragonal structure, in meV per formula unit": {"r²SCAN+rVV10": 22.2, "PBEsol": 19.2, "LDA": 10.9, "HSE06": 22.9, "methods_agree_on_the_sign": "yes among these, but there is no value in r²SCAN", "note": "The other case's record lists a doubt on this."}, "the barrier to uniform reversal with the layers changing roles, in meV per formula unit": {"r²SCAN+rVV10": 19.8, "r²SCAN": 25.9, "PBEsol": 16.2, "LDA": 7.4, "HSE06": 20.9, "methods_agree_on_the_sign": "yes"}, "the barrier to uniform reversal across the cation planes, in meV per formula unit": {"r²SCAN+rVV10": -19.6, "r²SCAN": -26.5, "PBEsol": -20.0, "LDA": -15.2, "HSE06": -29.5, "methods_agree_on_the_sign": "yes"}, "the barrier on the lowest free path found, in meV per formula unit": {"r²SCAN+rVV10": -10.0, "r²SCAN": -2.7, "PBEsol": -13.0, "LDA": -15.5, "methods_agree_on_the_sign": "no", "note": "In the other case HSE06's point may lie under its own top. The two paths lead to different reversed states, by different routes, which the methods can rank differently."}, "the polarisation that reverses by the tetragonal structure, in μC/cm²": {"r²SCAN+rVV10": 9.4, "r²SCAN": 11.3, "PBEsol": 8.9, "LDA": 6.9, "methods_agree_on_the_sign": "yes"}, "the polarisation that reverses across the cation planes, in μC/cm²": {"r²SCAN+rVV10": -4.7, "r²SCAN": -6.9, "PBEsol": -4.1, "LDA": -1.7, "methods_agree_on_the_sign": "yes"}}, "r²SCAN+rVV10_structure_at_the_top_with_the_layers_changing_roles": {"cell_A": [[10.262, 0.0, 0.0], [0.0, 9.793, 0.0], [0.027, -0.052, 10.2]], "fractional_positions": {"Ti": "0.0122 0.0022 0.0111; 0.2395 0.5074 0.2591; 0.5128 0.4961 0.5135; 0.4887 0.7421 0.7497", "Hf": "0.0069 0.0047 0.5137; 0.9941 0.2476 0.7670; 0.0080 0.5043 0.5115; 0.9925 0.7503 0.2616; 0.2532 0.2519 0.5123; 0.2548 0.7407 0.5060; 0.4992 0.2525 0.2688; 0.4899 0.2484 0.7607; 0.5061 0.5122 0.0067; 0.4934 0.7439 0.2646; 0.7445 0.0072 0.7649; 0.7510 0.2483 0.0102; 0.7572 0.2472 0.5149; 0.7520 0.7544 0.0145", "Zr": "0.9931 0.2429 0.2581; 0.0045 0.5019 0.0148; 0.9971 0.7505 0.7670; 0.2454 0.0053 0.2646; 0.2469 0.9983 0.7634; 0.2558 0.2518 0.0200; 0.2454 0.4985 0.7643; 0.2587 0.7477 0.0130; 0.5037 0.0020 0.0130; 0.5041 0.9992 0.5146; 0.7447 0.9992 0.2645; 0.7437 0.5011 0.2618; 0.7452 0.5076 0.7634; 0.7545 0.7462 0.5163", "O": "0.1460 0.1331 0.1415; 0.1059 0.1371 0.3922; 0.1465 0.1331 0.6417; 0.0979 0.1242 0.8954; 0.0935 0.3890 0.1592; 0.1696 0.3981 0.4030; 0.0914 0.3841 0.6527; 0.1512 0.3779 0.9029; 0.1494 0.6319 0.1450; 0.1009 0.6366 0.3899; 0.1489 0.6307 0.6391; 0.1058 0.6292 0.8911; 0.0884 0.8900 0.1499; 0.1559 0.8878 0.4065; 0.0920 0.8880 0.6569; 0.1589 0.8850 0.9079; 0.3975 0.1279 0.1439; 0.3564 0.1210 0.3936; 0.3944 0.1103 0.6450; 0.3515 0.1195 0.8948; 0.3368 0.3760 0.1655; 0.4207 0.3666 0.4197; 0.3399 0.3573 0.6572; 0.4039 0.3703 0.9011; 0.3955 0.6224 0.1372; 0.3455 0.6119 0.3781; 0.4055 0.6096 0.6333; 0.3556 0.6192 0.8873; 0.3462 0.8718 0.1511; 0.4024 0.8612 0.4054; 0.3414 0.8495 0.6581; 0.4161 0.8612 0.8942; 0.6482 0.1345 0.1443; 0.6055 0.1287 0.3930; 0.6432 0.1305 0.6410; 0.6010 0.1423 0.8924; 0.5883 0.3892 0.1540; 0.6601 0.3827 0.4056; 0.5890 0.3876 0.6504; 0.6556 0.3968 0.9091; 0.6447 0.6327 0.1386; 0.5951 0.6214 0.3940; 0.6440 0.6316 0.6402; 0.5983 0.6493 0.8833; 0.5914 0.8837 0.1548; 0.6510 0.8771 0.4031; 0.5866 0.8781 0.6639; 0.6680 0.9040 0.9166; 0.9012 0.1044 0.1337; 0.8558 0.1180 0.3916; 0.8956 0.1178 0.6423; 0.8523 0.1259 0.8875; 0.8420 0.3569 0.1559; 0.9117 0.3626 0.4067; 0.8408 0.3630 0.6580; 0.9017 0.3713 0.9034; 0.8957 0.6135 0.1427; 0.8522 0.6179 0.3912; 0.8980 0.6185 0.6411; 0.8531 0.6291 0.8902; 0.8381 0.8538 0.1628; 0.9055 0.8678 0.4040; 0.8411 0.8655 0.6577; 0.9160 0.8763 0.9139"}}, "notes_on_the_results": {"doubts": ["In PET-MAD the free path passes through a structure 56 meV per formula unit below both polar states. The barrier that is given counts from the start, and the climb out of that structure is larger."]}, "run_times": ["tighter r²SCAN+rVV10 relaxations of the phases in our DFT code, 7 runs (96 atoms): 55 to 110 s each on 8 vCPUs (AMD EPYC 9755, Intel Xeon).", "one route's r²SCAN+rVV10 relaxations and elastic bands in our DFT code, with starts and steps from PET-MAD, 4 runs (96 atoms): 791 to 1,253 s each on 8 vCPUs (AMD EPYC 9755).", "a search for paths with PET-MAD, and its r²SCAN+rVV10 saddles in our DFT code, 2 runs (96 atoms): 1,116 to 1,404 s each on 16 vCPUs (Intel Xeon 6975P-C).", "r²SCAN+rVV10 single points in our DFT code, with a search for lower electronic states and Bader charges (96 atoms): 1,880 s on 8 vCPUs (AMD EPYC 9755).", "the phases, bands and saddle relaxed again in r²SCAN, in our DFT code, with steps from PET-MAD (96 atoms): 2,648 s on 8 vCPUs (AMD EPYC 9755).", "tighter r²SCAN relaxations of the phases in our DFT code (96 atoms): 391 s on 8 vCPUs (AMD EPYC 9755).", "r²SCAN single points in our DFT code, with a search for lower electronic states (96 atoms): 1,328 s on 8 vCPUs (AMD EPYC 9755).", "the phases, bands and saddle relaxed again in PBEsol, in our DFT code, with steps from PET-MAD (96 atoms): 1,205 s on 8 vCPUs (AMD EPYC 9755).", "tighter PBEsol relaxations of the phases in our DFT code (96 atoms): 360 s on 8 vCPUs (AMD EPYC 9755).", "PBEsol single points in our DFT code, with a search for lower electronic states (96 atoms): 191 s on 8 vCPUs (AMD EPYC 9755).", "the phases, bands and saddle relaxed again in LDA, in our DFT code, with steps from PET-MAD (96 atoms): 1,791 s on 8 vCPUs (AMD EPYC 9755).", "tighter LDA relaxations of the phases in our DFT code (96 atoms): 230 s on 8 vCPUs (AMD EPYC 9755).", "LDA single points in our DFT code, with a search for lower electronic states (96 atoms): 219 s on 8 vCPUs (AMD EPYC 9755).", "HSE06 single points in our DFT code, with a search for lower electronic states (96 atoms): 82 s on one H100.", "r²SCAN+rVV10 single points in our DFT code, with a search for lower electronic states and Berry phases (96 atoms): 2,258 s on 8 vCPUs (AMD EPYC 9755).", "r²SCAN single points in our DFT code, with a search for lower electronic states and Berry phases (96 atoms): 2,139 s on 8 vCPUs (AMD EPYC 9755).", "PBEsol single points in our DFT code, with a search for lower electronic states and Berry phases (96 atoms): 595 s on 8 vCPUs (AMD EPYC 9755).", "LDA single points in our DFT code, with a search for lower electronic states and Berry phases (96 atoms): 689 s on 8 vCPUs (AMD EPYC 9755)."]}